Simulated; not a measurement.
{"case": "C in place of Si at the interface of PdSi(001) on Si(111)", "method": "The results below are calculated by density functional theory, and not measured. Each follows the name of its functional. The learned potential PET-MAD relaxed 261 starting structures. From its lowest, r²SCAN in our DFT code (PAW, 500 eV, Gaussian smearing of 0.1 eV) relaxed 22 to 0.02 eV/Å on a shifted 3×2 k-mesh, and gave the listed sites' values on 6×4. The slab has a dipole correction. Its two ends are held, at the distance that PET-MAD's relaxation or else the clean cell gave, unless r²SCAN's stress across it was over 0.3 GPa and so reset that. HSE06, also in our DFT code, ran on the whole cell at r²SCAN's structures. Its value is its difference from r²SCAN on 3×2, added to r²SCAN's. Taking that on 2×1 instead moves the energies and shifts that are given by up to 0.14 eV. For 6 of HSE06's sites our DFT code warned that a state with a gap or unpaired electrons might lie lower, which wasn't pursued. Band edges are the bulk crystal's in the same functional, placed in the cell by the potential at its atoms. For the lower density, only each region's lowest site, and any undistorted rival of a distorted one, were relaxed again by r²SCAN in a wider cell, with spin where they had it and values on 3×3. The meshes leave a change of under about 0.03 eV between the densities unresolved. A site has spin only where a moment is given. Nothing has spin–orbit coupling.", "check_against_measurements": "This method failed its check against measurements: r²SCAN missed 14 segregation and partition energies at silicides and germanides by 0.46 eV (root mean square), against 0.28 eV for guessing zero, though nearly all of those rest on one study each and about half weren't at equilibrium. Its shifts at the lowest site missed 22 measured changes in the effective barrier, mostly at unknown densities of dopant, by 0.26 eV, against 0.29 eV for guessing no change, and had the right sign for only 11 of the 15 that were 0.1 eV or more. No measurement tested the segregation energy from the semiconductor's interior, which site is lowest, the barriers themselves, or any value in HSE06 or at the lower density.", "numerical_checks": "In 24 cases at contacts, r²SCAN single points in VASP came within 0.08 eV of our DFT code's for one segregation energy each and any shift, and a finer k-mesh moved those by up to 0.04 eV. A longer search found no lower site for that energy but for a form of Se in Si that only a dense sheet can take. A slab thinner by a fifth moved four dopants' energies at one contact by up to 0.07 eV from the semiconductor's interior and 0.13 eV from the metal's.", "limits": "This is one ordered interface at 0 K, with one dopant atom in each cell. It has no steps, dislocations, vacancies, clusters or second phases, which can dominate a real sample, and nothing tests whether so much of the dopant would dissolve.", "interface": "Calculated figures here are r²SCAN's, unless another method is named. PdSi (MnP type, space group Pnma, with a = 5.58, b = 3.45 and c = 6.13 Å before straining) is laid with its (001) face on Si(111), and its [1 0 0] direction along the semiconductor's [1 −1 0]. The semiconductor has r²SCAN's own lattice, and the contact is strained to fit it, by +3.5% along that direction and −3.4% across it. This orientation was picked because it fits a small cell, and needn't be the one in which a real film grows. The Si ends in a plane of 6 Si. The next plane has 6 Si, and the one over it 4 Pd. At the interface, 2 Si lie off the contact's own sites, and are counted with it. The bonds from the semiconductor to the contact, up to 1.2 times the sum of the covalent radii, are 6 Si–Si of 2.33 to 2.38 Å. The slab has 29 Å of the semiconductor under 16 Å of the contact. The contact's far face is held on the strained crystal's sites, and is bare. Hydrogen closes every bond of the semiconductor's far face. The learned potential PET-MAD searched over where each crystal ends and how the two lie, with single atoms of Pd and Si added or removed, and r²SCAN relaxed 9 of its lowest structures. The lowest of those was taken. Short anneals with that potential then found no lower arrangement of the same atoms. The search may have missed a lower structure, and kept only abrupt ones, so any mixing or further reaction of the two crystals is left out. The structure wasn't compared with a measured one.", "definitions": "The segregation energy is that of the cell with C on the lowest site found at the interface, less that with it on the lowest found in one side's interior, both in place of Si. It is negative where the dopant prefers the interface, which reaches from about 4.6 Å under the boundary to 4.0 Å over it. The boundary is the height at which Si, below, meets PdSi. The energies in sites count from that lowest site at the interface. Every cell is neutral and has one dopant, so in an interior too the dopants form a sheet. Its carriers can pass to the other side, 1 to 2 nm away, so that reference isn't a bulk crystal's at a set Fermi level. The shift is the doped cell's barrier for electrons less the clean cell's, from the electrostatic potential at the deep atoms of each side, so that it includes any band bending in the first 1 to 2 nm. The barrier for holes changes by as much the other way. A barrier lies between the Fermi level and a band edge of bulk Si, and is negative where the Fermi level is in that band. C was also tried in place of Pd or as an interstitial, with DFT only where the potential put that near the lowest. Sites that replace different atoms are compared at the chemical potentials that the crystals Si and PdSi set.", "warnings": ["Some of these results are doubtful; see the notes after them."], "dopant_density_in_1e14_per_cm2": 1.3, "segregation_energy_eV": {"from the interior of Si": {"r2SCAN": -0.46, "HSE06": -0.49}, "from the interior of PdSi": {"r2SCAN": -1.93, "HSE06": -2.44}}, "electron_barrier_shift_eV": {"r2SCAN": 0.01, "HSE06": 0.0}, "lowest_site_at_the_interface": {"relaxed_in": "r2SCAN", "place": "the second atomic layer of Si", "sort": "in place of Si", "height_over_the_boundary_A": -2.0, "neighbours": "4 Si at 1.96 to 2.02 Å", "replaces_atom": 110}, "partition_energy_eV": {"inside PdSi less inside Si": {"r2SCAN": 1.47, "HSE06": 1.94}}, "barriers_eV": {"r2SCAN": {"clean": {"for electrons": 0.53, "for holes": 0.25}, "doped": {"for electrons": 0.54, "for holes": 0.24}}, "HSE06": {"clean": {"for electrons": 0.71, "for holes": 0.44}, "doped": {"for electrons": 0.71, "for holes": 0.44}}}, "at_a_lower_density_in_r2SCAN": {"dopant_density_in_1e14_per_cm2": 0.65, "segregation_energy_eV": {"from the interior of Si": -0.46, "from the interior of PdSi": -1.98}, "electron_barrier_shift_eV": 0.0, "neighbours_at_the_interface": "4 Si at 1.96 to 2.02 Å"}, "over_all_sorts_of_site_in_r2SCAN": {"lowest_sort": {"at the interface": "in place of Pd", "inside Si": "in place of Si", "inside PdSi": "in place of Pd"}, "segregation_energy_eV": {"from the interior of Si": -0.59, "from the interior of PdSi": -1.37}, "electron_barrier_shift_eV": -0.03}, "sites": [{"relaxed_in": "r2SCAN", "place": "the interior of Si", "sort": "in place of Si", "height_over_the_boundary_A": -14.5, "neighbours": "4 Si at 2.00 to 2.02 Å", "replaces_atom": 52, "counts_as_the_interface": false, "energy_eV": {"r2SCAN": 0.46, "HSE06": 0.49}}, {"relaxed_in": "r2SCAN", "place": "the sixth atomic layer of Si", "sort": "in place of Si", "height_over_the_boundary_A": -8.2, "neighbours": "4 Si at 2.00 to 2.02 Å", "replaces_atom": 83, "counts_as_the_interface": false, "energy_eV": {"r2SCAN": 0.44}}, {"relaxed_in": "r2SCAN", "place": "the third atomic layer of Si", "sort": "in place of Si", "height_over_the_boundary_A": -4.4, "neighbours": "4 Si at 1.96 to 2.01 Å", "replaces_atom": 109, "counts_as_the_interface": true, "energy_eV": {"r2SCAN": 0.17, "HSE06": 0.18}, "electron_barrier_shift_eV": {"r2SCAN": -0.02, "HSE06": -0.02}}, {"relaxed_in": "r2SCAN", "place": "the second atomic layer of Si", "sort": "in place of Si", "height_over_the_boundary_A": -2.0, "neighbours": "4 Si at 1.96 to 2.02 Å", "replaces_atom": 110, "counts_as_the_interface": true, "energy_eV": {"r2SCAN": 0.0, "HSE06": 0.0}, "electron_barrier_shift_eV": {"r2SCAN": 0.01, "HSE06": 0.0}}, {"relaxed_in": "r2SCAN", "place": "the first atomic layer of Si", "sort": "in place of Si", "height_over_the_boundary_A": -1.4, "neighbours": "4 Si at 1.93 to 1.99 Å", "replaces_atom": 106, "largest_move_of_another_atom_A": 0.8, "counts_as_the_interface": true, "energy_eV": {"r2SCAN": 0.17}, "electron_barrier_shift_eV": {"r2SCAN": 0.11}}, {"relaxed_in": "r2SCAN", "place": "the first atomic layer of Si", "sort": "in place of Si", "height_over_the_boundary_A": -1.3, "neighbours": "4 Si at 1.95 to 2.01 Å", "replaces_atom": 121, "counts_as_the_interface": true, "energy_eV": {"r2SCAN": 0.11, "HSE06": 0.1}, "electron_barrier_shift_eV": {"r2SCAN": -0.02, "HSE06": -0.02}}, {"relaxed_in": "r2SCAN", "place": "the second atomic layer of PdSi", "sort": "in place of Pd", "height_over_the_boundary_A": 2.9, "neighbours": "4 Si at 1.86 to 1.92 Å", "replaces_atom": 133, "moved_off_that_site_A": 1.1, "largest_move_of_another_atom_A": 1.0, "counts_as_the_interface": true, "energy_eV": {"r2SCAN": -0.13, "HSE06": -0.14}, "electron_barrier_shift_eV": {"r2SCAN": -0.03, "HSE06": -0.03}}, {"relaxed_in": "r2SCAN", "place": "the interior of PdSi", "sort": "in place of Si", "height_over_the_boundary_A": 6.0, "neighbours": "2 Si at 1.80 Å and 2 Pd at 2.04 to 2.19 Å", "replaces_atom": 140, "moved_off_that_site_A": 2.3, "largest_move_of_another_atom_A": 0.9, "counts_as_the_interface": false, "energy_eV": {"r2SCAN": 1.93, "HSE06": 2.44}}, {"relaxed_in": "r2SCAN", "place": "the interior of PdSi", "sort": "in place of Pd", "height_over_the_boundary_A": 9.2, "neighbours": "4 Si at 1.86 to 1.89 Å", "replaces_atom": 177, "moved_off_that_site_A": 1.1, "largest_move_of_another_atom_A": 1.3, "counts_as_the_interface": false, "energy_eV": {"r2SCAN": 1.23}}], "change_in_an_electrons_potential_energy": {"about": "In r²SCAN, with the dopant on that lowest site: the median over the other atoms in slices of 4 Å, against the deep atoms of Si.", "height_over_the_boundary_A": [-30, -27, -23, -18, -14, -10, -6, -1, 2, 6, 10, 14, 17], "eV": [0.0, 0.0, 0.0, 0.0, 0.0, 0.01, 0.02, -0.16, -0.01, -0.01, -0.01, -0.01, -0.01]}, "structures": {"about": "Cartesian positions in Å, both relaxed in r²SCAN. The doped one has the lowest site at the interface, and began from PET-MAD's relaxed structure. Atoms count from 1.", "cell": [[0.0, 6.6678, 0.0], [-11.5489, 0.0, 0.0], [0.0, 0.0, 61.3548]], "boundary_z": 38.18, "held_atoms": [1, 2, 8, 9, 15, 16, 22, 23, 29, 30, 36, 37, 43, 44, 45, 46, 47, 48, 172, 173, 174, 176, 184, 185, 186, 188, 196, 197, 198, 200, 208, 209, 210, 212], "clean": ["Si -1.926 3.334 7.995", "Si -0.001 4.445 8.755", "Si -0.001 4.446 11.110", "Si -9.625 5.558 11.898", "Si -9.625 5.559 14.256", "Si -7.700 0.002 15.043", "Si -7.700 0.003 17.402", "Si -3.851 0.000 7.995", "Si -1.926 1.111 8.755", "Si -1.926 1.113 11.111", "Si -0.001 2.224 11.898", "Si -0.001 2.225 14.256", "Si -9.625 3.336 15.043", "Si -9.625 3.337 17.401", "Si -9.625 3.334 7.995", "Si -7.700 4.445 8.755", "Si -7.700 4.446 11.110", "Si -5.775 5.557 11.898", "Si -5.775 5.559 14.256", "Si -3.851 0.002 15.043", "Si -3.850 0.003 17.401", "Si -0.001 0.000 7.995", "Si -9.625 1.111 8.755", "Si -9.625 1.113 11.110", "Si -7.700 2.224 11.898", "Si -7.700 2.225 14.256", "Si -5.775 3.336 15.043", "Si -5.775 3.337 17.402", "Si -5.776 3.334 7.995", "Si -3.851 4.445 8.755", "Si -3.851 4.446 11.110", "Si -1.926 5.557 11.898", "Si -1.926 5.559 14.256", "Si -0.001 0.002 15.043", "Si -0.001 0.003 17.402", "Si -7.700 0.000 7.995", "Si -5.776 1.111 8.755", "Si -5.775 1.112 11.111", "Si -3.851 2.224 11.898", "Si -3.851 2.225 14.256", "Si -1.926 3.336 15.043", "Si -1.926 3.337 17.402", "H -1.926 3.334 6.500", "H -3.851 -0.001 6.500", "H -9.625 3.334 6.500", "H -0.001 -0.001 6.500", "H -5.776 3.333 6.500", "H -7.700 -0.001 6.500", "Si -5.775 1.114 18.189", "Si -5.775 1.115 20.547", "Si -3.851 2.227 21.334", "Si -3.851 2.229 23.693", "Si -1.926 3.339 24.480", "Si -1.926 3.341 26.839", "Si -11.547 4.447 27.627", "Si -11.545 4.444 29.986", "Si -9.631 5.577 30.769", "Si -7.700 4.448 18.189", "Si -7.700 4.450 20.547", "Si -5.775 5.560 21.335", "Si -5.775 5.561 23.694", "Si -3.850 0.006 24.477", "Si -3.849 0.007 26.834", "Si -1.927 1.119 27.628", "Si -1.930 1.121 29.988", "Si -0.003 2.219 30.784", "Si -1.926 1.114 18.189", "Si -1.926 1.116 20.547", "Si -0.001 2.226 21.335", "Si -0.001 2.227 23.694", "Si -9.624 3.340 24.477", "Si -9.623 3.341 26.834", "Si -7.702 4.453 27.628", "Si -7.704 4.455 29.988", "Si -5.778 5.553 30.784", "Si -3.851 4.448 18.188", "Si -3.850 4.450 20.547", "Si -1.925 5.560 21.334", "Si -1.925 5.562 23.692", "Si -0.002 0.004 24.483", "Si -0.002 6.673 26.843", "Si -9.625 1.120 27.622", "Si -9.625 1.124 29.979", "Si -7.691 2.227 30.759", "Si -9.625 1.114 18.188", "Si -9.625 1.116 20.547", "Si -7.700 2.227 21.334", "Si -7.699 2.228 23.692", "Si -5.776 3.338 24.483", "Si -5.776 3.339 26.843", "Si -3.851 4.454 27.622", "Si -3.851 4.458 29.979", "Si -1.917 5.561 30.759", "Si -0.001 4.448 18.189", "Si -0.001 4.449 20.547", "Si -9.625 5.561 21.334", "Si -9.625 5.563 23.693", "Si -7.700 0.005 24.480", "Si -7.700 0.007 26.839", "Si -5.773 1.113 27.627", "Si -5.770 1.110 29.986", "Si -3.856 2.243 30.769", "Si -9.635 5.587 33.127", "Si -7.700 0.013 33.917", "Si -7.686 6.671 36.282", "Si -5.719 1.027 37.101", "Si -5.433 0.413 39.387", "Si -0.005 2.212 33.150", "Si -9.611 3.353 33.843", "Si -9.598 3.362 36.170", "Si -7.735 4.469 37.114", "Si -8.080 4.982 39.400", "Si -5.780 5.546 33.150", "Si -3.837 0.019 33.843", "Si -3.824 0.028 36.170", "Si -1.961 1.135 37.114", "Si -2.306 1.648 39.400", "Si -7.686 2.226 33.112", "Si -5.791 3.323 33.984", "Si -5.789 3.310 36.386", "Si -3.845 4.499 36.980", "Si -4.143 4.900 39.253", "Si -1.912 5.560 33.112", "Si -0.016 6.657 33.984", "Si -0.014 6.643 36.386", "Si -9.620 1.165 36.980", "Si -9.918 1.566 39.253", "Si -3.861 2.253 33.127", "Si -1.925 3.347 33.917", "Si -1.911 3.337 36.282", "Si -11.493 4.361 37.101", "Si -11.207 3.747 39.387", "Pd -4.480 2.566 40.236", "Pd -1.830 0.810 43.236", "Pd -0.409 4.994 43.992", "Pd -3.297 6.633 40.865", "Si -4.213 1.601 42.523", "Si -0.886 5.898 41.494", "Si -2.752 5.779 44.770", "Si -2.339 1.685 45.599", "Pd -1.970 4.006 40.276", "Pd -10.531 2.555 43.311", "Pd -9.050 6.651 44.061", "Pd -0.342 1.663 40.860", "Si -1.318 3.245 42.532", "Si -9.581 0.917 41.841", "Si -11.443 0.759 44.762", "Si -11.026 3.394 45.608", "Pd -7.744 0.672 40.276", "Pd -4.756 5.889 43.311", "Pd -3.275 3.317 44.061", "Pd -6.117 4.997 40.860", "Si -7.093 6.579 42.532", "Si -3.806 4.251 41.841", "Si -5.669 4.093 44.762", "Si -5.251 0.060 45.608", "Pd -10.255 5.900 40.236", "Pd -7.604 4.144 43.236", "Pd -6.183 1.660 43.992", "Pd -9.071 3.299 40.865", "Si -9.988 4.935 42.524", "Si -6.660 2.564 41.494", "Si -8.527 2.445 44.770", "Si -8.113 5.019 45.599", "Pd -4.717 2.479 46.387", "Pd -1.850 0.833 49.458", "Pd -0.391 4.988 50.163", "Pd -3.285 6.643 47.084", "Si -4.209 1.606 48.684", "Si -0.909 5.883 47.860", "Si -2.754 5.746 50.933", "Pd -4.707 2.471 52.541", "Pd -3.263 6.639 53.249", "Si -4.197 1.589 54.855", "Si -2.345 1.709 51.794", "Si -0.895 5.871 54.020", "Pd -1.832 4.146 46.391", "Pd -10.503 2.495 49.464", "Pd -9.053 6.657 50.174", "Pd -0.382 1.648 47.083", "Si -1.323 3.267 48.684", "Si -9.568 0.873 47.870", "Si -11.417 0.745 50.932", "Pd -1.819 4.138 52.541", "Pd -0.376 1.638 53.249", "Si -1.310 3.256 54.855", "Si -11.009 3.379 51.796", "Si -9.556 0.870 54.020", "Pd -7.606 0.812 46.391", "Pd -4.729 5.829 49.464", "Pd -3.278 3.323 50.174", "Pd -6.156 4.982 47.083", "Si -7.097 6.600 48.684", "Si -3.794 4.207 47.870", "Si -5.643 4.079 50.932", "Pd -7.594 0.804 52.541", "Pd -6.150 4.972 53.249", "Si -7.085 6.590 54.855", "Si -5.234 0.045 51.796", "Si -3.782 4.204 54.020", "Pd -10.492 5.813 46.387", "Pd -7.624 4.167 49.458", "Pd -6.165 1.654 50.163", "Pd -9.059 3.309 47.084", "Si -9.983 4.940 48.684", "Si -6.683 2.549 47.860", "Si -8.528 2.413 50.933", "Pd -10.481 5.805 52.541", "Pd -9.037 3.305 53.249", "Si -9.972 4.923 54.855", "Si -8.119 5.043 51.794", "Si -6.669 2.537 54.020"], "doped": ["Si -1.926 3.334 8.181", "Si -0.001 4.445 8.941", "Si 0.003 4.445 11.295", "Si -9.621 5.556 12.082", "Si -9.618 5.556 14.439", "Si -7.693 0.000 15.224", "Si -7.690 0.000 17.581", "Si -3.851 0.000 8.181", "Si -1.926 1.111 8.941", "Si -1.922 1.111 11.296", "Si 0.003 2.222 12.082", "Si 0.006 2.223 14.439", "Si -9.617 3.334 15.225", "Si -9.615 3.334 17.583", "Si -9.625 3.334 8.181", "Si -7.700 4.445 8.941", "Si -7.696 4.445 11.295", "Si -5.771 5.556 12.082", "Si -5.769 5.556 14.439", "Si -3.843 0.000 15.224", "Si -3.841 0.000 17.581", "Si -0.001 0.000 8.181", "Si -9.625 1.111 8.940", "Si -9.621 1.111 11.295", "Si -7.696 2.222 12.082", "Si -7.693 2.223 14.439", "Si -5.768 3.334 15.225", "Si -5.765 3.334 17.582", "Si -5.775 3.334 8.181", "Si -3.851 4.445 8.941", "Si -3.847 4.445 11.295", "Si -1.922 5.556 12.082", "Si -1.919 5.556 14.438", "Si 0.006 0.000 15.224", "Si 0.009 0.000 17.581", "Si -7.700 0.000 8.181", "Si -5.775 1.111 8.941", "Si -5.772 1.111 11.296", "Si -3.847 2.222 12.082", "Si -3.843 2.223 14.439", "Si -1.918 3.334 15.225", "Si -1.916 3.334 17.582", "H -1.926 3.334 6.686", "H -3.851 -0.001 6.686", "H -9.625 3.334 6.686", "H -0.001 -0.001 6.686", "H -5.776 3.333 6.686", "H -7.700 -0.001 6.686", "Si -5.765 1.111 18.367", "Si -5.761 1.111 20.724", "Si -3.837 2.223 21.509", "Si -3.835 2.226 23.866", "Si -1.908 3.334 24.651", "Si -1.905 3.336 27.006", "Si -11.525 4.440 27.789", "Si -11.517 4.437 30.143", "Si -9.607 5.537 30.962", "Si -7.689 4.446 18.369", "Si -7.687 4.447 20.726", "Si -5.761 5.557 21.514", "Si -5.758 5.559 23.873", "Si -3.834 0.007 24.661", "Si -3.830 0.013 27.021", "Si -1.898 1.120 27.810", "Si -1.890 1.126 30.173", "Si 0.046 2.231 30.977", "Si -1.916 1.111 18.367", "Si -1.913 1.112 20.724", "Si 0.013 2.222 21.509", "Si 0.015 2.222 23.866", "Si -9.608 3.330 24.651", "Si -9.605 3.326 27.008", "Si -7.686 4.447 27.789", "Si -7.686 4.448 30.143", "Si -5.757 5.547 30.929", "Si -3.840 4.446 18.368", "Si -3.838 4.447 20.726", "Si -1.913 5.558 21.513", "Si -1.911 5.560 23.872", "Si 0.015 0.001 24.657", "Si 0.019 6.668 27.015", "Si -9.606 1.105 27.808", "Si -9.605 1.099 30.171", "Si -7.700 2.240 30.952", "Si -9.615 1.111 18.367", "Si -9.612 1.111 20.724", "Si -7.686 2.222 21.508", "Si -7.683 2.223 23.864", "Si -5.760 3.334 24.653", "Si -5.759 3.335 27.011", "Si -3.831 4.451 27.781", "Si -3.827 4.457 30.131", "Si -1.890 5.555 30.908", "Si 0.009 4.445 18.369", "Si 0.011 4.446 20.726", "Si -9.612 5.556 21.512", "Si -9.610 5.556 23.871", "Si -7.685 0.002 24.654", "Si -7.683 0.003 27.010", "Si -5.764 1.115 27.809", "Si -5.769 1.117 30.171", "Si -3.835 2.240 30.916", "Si -9.606 5.537 33.332", "Si -7.672 0.021 34.020", "Si -7.763 6.689 36.358", "Si -5.735 0.971 37.175", "Si -5.423 0.367 39.454", "Si 0.064 2.240 33.351", "Si -9.589 3.357 34.287", "C -9.577 3.364 36.245", "Si -8.015 4.364 37.033", "Si -8.190 4.933 39.354", "Si -5.754 5.535 33.284", "Si -3.809 0.007 33.961", "Si -3.791 0.002 36.280", "Si -1.878 1.068 37.195", "Si -2.259 1.638 39.456", "Si -7.714 2.256 33.313", "Si -5.771 3.308 34.101", "Si -5.866 3.283 36.477", "Si -3.826 4.447 37.055", "Si -4.148 4.893 39.308", "Si -1.879 5.548 33.252", "Si 0.017 6.666 34.093", "Si 0.136 6.653 36.460", "Si -9.579 1.495 36.934", "Si -9.895 1.592 39.244", "Si -3.837 2.243 33.261", "Si -1.901 3.330 34.043", "Si -1.795 3.309 36.390", "Si -11.165 4.244 37.032", "Si -11.154 3.781 39.369", "Pd -4.461 2.548 40.246", "Pd -1.808 0.828 43.244", "Pd -0.404 5.011 44.004", "Pd -3.284 6.627 40.903", "Si -4.207 1.583 42.540", "Si -0.877 5.932 41.512", "Si -2.757 5.783 44.759", "Si -2.339 1.688 45.604", "Pd -1.925 4.028 40.277", "Pd -10.521 2.572 43.335", "Pd -9.043 6.656 44.079", "Pd -0.294 1.707 40.881", "Si -1.310 3.265 42.544", "Si -9.560 0.930 41.868", "Si -11.429 0.771 44.774", "Si -11.028 3.408 45.623", "Pd -7.748 0.655 40.267", "Pd -4.779 5.855 43.302", "Pd -3.276 3.312 44.059", "Pd -6.186 4.938 40.820", "Si -7.101 6.547 42.522", "Si -3.786 4.243 41.834", "Si -5.677 4.075 44.766", "Si -5.250 0.045 45.601", "Pd -10.272 5.957 40.243", "Pd -7.610 4.133 43.244", "Pd -6.191 1.638 43.980", "Pd -9.087 3.291 40.898", "Si -9.988 4.954 42.532", "Si -6.658 2.530 41.499", "Si -8.523 2.442 44.787", "Si -8.111 5.012 45.608", "Pd -4.721 2.467 46.380", "Pd -1.850 0.832 49.458", "Pd -0.393 4.988 50.165", "Pd -3.285 6.640 47.082", "Si -4.209 1.602 48.683", "Si -0.910 5.885 47.862", "Si -2.754 5.746 50.934", "Pd -4.706 2.471 52.541", "Pd -3.263 6.639 53.249", "Si -4.197 1.589 54.855", "Si -2.344 1.709 51.795", "Si -0.895 5.871 54.020", "Pd -1.839 4.152 46.390", "Pd -10.506 2.496 49.470", "Pd -9.051 6.659 50.177", "Pd -0.380 1.654 47.087", "Si -1.326 3.267 48.685", "Si -9.563 0.877 47.876", "Si -11.418 0.743 50.933", "Pd -1.819 4.138 52.541", "Pd -0.376 1.638 53.249", "Si -1.310 3.256 54.855", "Si -11.009 3.379 51.798", "Si -9.556 0.870 54.020", "Pd -7.595 0.806 46.397", "Pd -4.728 5.827 49.464", "Pd -3.280 3.320 50.173", "Pd -6.153 4.974 47.087", "Si -7.093 6.599 48.690", "Si -3.798 4.201 47.868", "Si -5.641 4.080 50.935", "Pd -7.594 0.804 52.541", "Pd -6.150 4.972 53.249", "Si -7.084 6.590 54.855", "Si -5.233 0.046 51.797", "Si -3.782 4.204 54.020", "Pd -10.488 5.819 46.400", "Pd -7.620 4.169 49.462", "Pd -6.162 1.655 50.166", "Pd -9.061 3.308 47.095", "Si -9.983 4.941 48.692", "Si -6.681 2.546 47.865", "Si -8.527 2.413 50.934", "Pd -10.481 5.805 52.541", "Pd -9.037 3.305 53.249", "Si -9.972 4.923 54.855", "Si -8.119 5.044 51.796", "Si -6.669 2.537 54.020"]}, "notes_on_the_results": {"warnings": ["At the interface r²SCAN puts C 0.13 eV lower in place of Pd, so the main values aren't those of its lowest site.", "Inside PdSi, r²SCAN puts C 0.70 eV lower in place of Pd, so the main value from there isn't counted from its lowest site."]}, "run_times": ["r²SCAN relaxation in our DFT code, 31 runs (212 to 213 atoms): 265 to 917 s each on 16 vCPUs (AMD EPYC).", "search of the dopant's sites with the learned potential PET-MAD (212 atoms): 763 s on 16 vCPUs (Intel Xeon).", "r²SCAN single point in our DFT code, 29 runs (2 to 212 atoms): 3 to 2,893 s each on 16 vCPUs (AMD EPYC, Intel Xeon).", "HSE06 single point in our DFT code, 7 runs (212 atoms): 273 to 390 s each on 32 vCPUs (AMD EPYC).", "HSE06 single point in our DFT code, 8 runs (2 to 212 atoms): 7 to 210 s each on 16 vCPUs (AMD EPYC).", "HSE06 single point in our DFT code (8 atoms): 46 s on 16 vCPUs (AMD EPYC).", "r²SCAN relaxation in our DFT code, 4 runs (424 atoms): 631 to 1,090 s each on 32 vCPUs (AMD EPYC).", "r²SCAN single point in our DFT code, 4 runs (424 atoms): 369 to 783 s each on 32 vCPUs (AMD EPYC).", "r²SCAN band edges of a bulk crystal in our DFT code, 2 runs (2 atoms): 5 s each on 16 vCPUs (AMD EPYC).", "HSE06 band edges of a bulk crystal in our DFT code (2 atoms): 7 s on 16 vCPUs (AMD EPYC)."]}